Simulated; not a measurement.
{"formula": "NiRh3In4", "space_group": "I4/mmm", "property": "plasma frequency and Fermi velocity", "method": {"name": "r²SCAN", "program": "The DFT code and BoltzTraP2 26.3.1", "known_error": "In our tests on 28 metals, its plasma frequencies missed the measured ones by 13% in the median and were mostly too high, most of all in the magnets Fe and FeSn, at 1.7 and 2.6 times the measured."}, "notes": ["BoltzTraP2 interpolated the bands from 957 irreducible k-points. The sums over the Fermi surface are at 300 K, without spin–orbit coupling. The plasma frequency is Drude's, unscreened. All electrons are taken to have one mean free path λ, which isn't calculated. Correlations that make electrons heavier are left out."], "values": {"plasma_frequency_eV": 4.98, "rms_fermi_velocity_1e5_m_per_s": 5.4, "resistivity_times_mean_free_path_1e-16_ohm_m2": 12.2, "lowest_plasma_frequency_eV": 4.1, "highest_plasma_frequency_eV": 5.36, "resistivity_times_mean_free_path_along_best_axis_1e-16_ohm_m2": 10.0, "resistivity_times_mean_free_path_along_worst_axis_1e-16_ohm_m2": 22.1}, "structure": {"cell": {"a": 4.574, "c": 12.386}, "sites": [["Ni", "2a", 0, 0, 0], ["Rh", "2b", 0, 0, 0.5], ["Rh", "4e", 0, 0, 0.2488], ["In", "8g", 0, 0.5, 0.1232]], "relaxed_in": "r²SCAN", "starting_structure": "a calculated one from the Alexandria database"}, "ground_state": {"method": "r²SCAN", "program": "dft", "energy_above_hull_meV_per_atom": 50, "magnetic_order": "none"}, "notes_on_the_results": {"notes": ["The plasma frequency is 5.36 eV in the ab plane and 4.10 along c, with a root mean square of 4.98. On their own k-mesh, these sums have 0.53 states per eV and atom at the Fermi level.", "The resistivity times λ is 10.0 × 10⁻¹⁶ Ω m² in the ab plane and 22.1 along c, with a harmonic mean of 12.2."]}, "run_times": {"this_property": ["r²SCAN single point with band energies, 2 runs (8 atoms, 400 k-points): 15 s (bands at 65 k-points) and 20 s (bands at 153 k-points) on 4 vCPUs (AMD EPYC).", "r²SCAN single point with band energies, 5 runs (8 atoms, 400 k-points): from 9 s (bands at 387 k-points) to 24 s (bands at 957 k-points) on 16 vCPUs, summing to 75 s.", "BoltzTraP2, band interpolation and Boltzmann transport, 4 runs (8 atoms, 6 bands): from 9 s (65 irreducible k-points) to 16 s (957 irreducible k-points) on 4 vCPUs (AMD EPYC), summing to 48 s.", "Together these used 26 vCPU-minutes."]}}